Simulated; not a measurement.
{"material": "amorphous SiO₂/largely crystalline HfO₂ with an oxide layer of 75% Ba and 25% Ta", "family": "dipole layers between amorphous silica and largely crystalline hafnia", "design": {"dopant": "Ta", "codopant": "Ba", "share": 75}, "added_cations_1e14_per_cm2": {"Ba": 5.44, "Ta": 1.81}, "method": "Learned potentials made this structure. NEP89 quenched the two films, and PET-MAD relaxed them, and then, with every mass set to 25 u, melted the middle of the stack at 5000 K, held it at 3200 K for 4.5 ps, cooled it to 1400 K in 9 ps and then to 100 K, and relaxed it. r²SCAN at 500 eV (PAW, Γ point, dipole correction) then relaxed it for up to 12 steps, towards 0.12 eV/Å. Atoms tagged 0 stayed where the potentials put them, and those tagged 2 moved as one body. The undoped stacks' and crystalline oxides' values were calculated beforehand in the DFT code, with the same PAW files. A threshold shift is the vacuum step of a blank, which is the same stack with a layer of HfO₂, less this stack's.", "check_against_measurements": "This method missed its check: for six elements, differences between mean shifts were 0.32 V off, where 0.25 was allowed and predicting no change gives 0.44. That supports a large change's direction, and not its size. The other quantities are unchecked. No measured shift was compared for Ba.", "limits": "There is no silicon channel, gate metal or fixed charge, and the layer was put at the interface by hand. The potentials have no explicit long-range electrostatics. PET-MAD's energies favour large dipoles more than r²SCAN's do, so it probably exaggerates differences between layers. The slab's free faces can set its gap. The melt's height is fixed by an assumed volume for each oxide, which the added thickness mostly repeats.", "note": "This is one small glass. Its step scatters from glass to glass by 0.6 to 1.2 V, depending on the layer, so only the mean of many is a prediction. A state's shares are as the DFT code divides it among the atoms, and another division would give other shares.", "zero_of_the_shifts": "The blank only adds HfO₂ to HfO₂, which should shift nothing, yet its vacuum step lies 0.26 ± 0.05 V from that of the stack with no layer, for an unknown cause. So the zero of these shifts is unsure by about that much, and those from the blank were mostly more negative than the measured ones.", "threshold_shift_of_all_cells_V": {"mean": -1.09, "standard_error": 0.079, "cells": 127, "mean_from_the_stack_with_no_layer": -0.825}, "r2SCAN": {"vacuum_step_hafnia_less_silica_eV": -1.702, "slab_gap_eV": 3.529, "highest_filled_state_shares": {"Si": 0.05, "O": 0.94, "Hf": 0.0, "Ta": 0.0, "Ba": 0.01}, "lowest_empty_state_shares": {"Si": 0.0, "O": 0.41, "Hf": 0.57, "Ta": 0.02, "Ba": 0.0}, "threshold_shift_V": -0.32, "largest_force_left_eV_per_angstrom": 0.938, "dopants": {"Ba": {"effective_coordination_number": 5.37, "oxygen_bond_angstrom": 2.724, "share_of_its_oxygens_on_Si": 0.46, "share_of_its_oxygens_on_Hf": 0.46}, "Ta": {"effective_coordination_number": 4.28, "oxygen_bond_angstrom": 1.913, "share_of_its_oxygens_on_Si": 0.1, "share_of_its_oxygens_on_Hf": 0.6}}, "Si_O_Si_bridges": 44, "oxygens_on_one_Si": 8, "O_O_bonds": 0}, "structure_from_the_learned_potentials": {"cell_angstrom": [10.5, 10.5, 30.0], "elements": "Si O Si O Si O Si Si O O O Si O Si O O O Si O O O O Si O Si O O O O Si O O O O O O Si Si Si Si Si O O O O O Si O O O O O O O O O Si O O O Si Si O O O Si O Si O O Si Si O O Hf Hf O O Hf O Hf O O O O Hf Hf O Hf O Hf O O Hf O O O O O Hf O Hf O O O O Hf O O O O Hf O O Hf O O Hf Hf O O Hf O Hf Hf O Hf O O O Hf O O O Hf O O O O O O Hf Hf O O Ta O Ba O Ba Ba Ba O Ba O O O O O O Ba Ta O", "tags": "0101000011111101111111011001100100101110100001111000001000010100110100101212211221211221122211122111212111112212111122111222121212212212221212221111111111111111111", "positions_angstrom": [[3.743, 9.258, 7.465], [6.355, 2.276, 11.426], [0.996, 9.025, 6.623], [3.626, 2.053, 11.041], [5.669, 6.847, 7.631], [3.729, 0.395, 7.678], [1.188, 6.043, 6.304], [9.689, 3.949, 6.073], [4.207, 10.072, 15.109], [1.864, 6.816, 13.214], [6.915, 4.372, 12.898], [8.708, 0.801, 9.408], [1.374, 7.797, 10.68], [1.437, 3.868, 10.723], [6.398, 7.084, 9.056], [7.539, 7.64, 13.814], [3.981, 5.059, 15.086], [8.412, 4.301, 13.534], [0.255, 4.834, 10.228], [8.641, 9.889, 10.075], [8.546, 4.272, 15.125], [2.122, 3.897, 12.253], [3.985, 4.706, 6.425], [9.381, 3.087, 12.912], [3.044, 2.508, 12.465], [5.349, 4.508, 5.5], [6.988, 3.467, 7.333], [0.713, 2.432, 10.897], [2.185, 1.22, 12.93], [10.188, 5.199, 8.738], [9.614, 4.097, 7.7], [10.272, 0.631, 12.358], [8.946, 6.193, 9.023], [3.477, 3.138, 6.664], [4.902, 4.357, 10.914], [4.702, 2.614, 8.746], [4.039, 3.484, 15.019], [8.559, 7.137, 12.684], [4.07, 3.271, 10.045], [4.295, 1.884, 7.361], [6.416, 3.836, 11.391], [2.595, 9.152, 6.316], [4.532, 5.652, 7.676], [8.241, 4.316, 5.367], [0.747, 9.041, 8.234], [2.631, 3.959, 9.651], [1.07, 7.84, 12.308], [7.759, 7.156, 11.259], [9.954, 7.968, 12.549], [8.18, 1.117, 6.329], [0.695, 7.567, 5.957], [9.844, 1.242, 8.338], [0.072, 10.287, 6.135], [0.232, 5.026, 5.486], [1.676, 10.314, 10.472], [2.716, 5.594, 5.9], [6.854, 4.629, 6.182], [5.634, 1.477, 6.549], [7.288, 1.22, 8.74], [8.757, 1.928, 10.619], [9.772, 1.103, 6.687], [9.858, 2.084, 11.731], [5.046, 8.304, 7.128], [3.22, 8.6, 8.858], [7.312, 4.741, 10.341], [7.584, 6.283, 9.891], [6.85, 6.189, 6.692], [1.73, 8.926, 9.549], [0.929, 5.877, 7.915], [10.278, 2.436, 5.889], [1.313, 0.16, 12.025], [7.044, 1.832, 7.244], [1.173, 2.917, 19.382], [3.063, 3.035, 22.62], [5.315, 1.336, 18.943], [1.814, 6.526, 24.206], [5.918, 4.781, 24.63], [1.002, 4.486, 17.378], [3.177, 10.143, 20.424], [0.668, 4.777, 24.633], [1.815, 3.029, 24.206], [4.38, 1.421, 20.865], [8.313, 3.028, 22.621], [6.757, 8.07, 20.67], [9.52, 1.42, 20.951], [9.726, 8.277, 23.102], [7.065, 3.029, 24.207], [4.368, 6.595, 19.066], [2.806, 3.028, 20.59], [0.67, 8.277, 24.627], [4.477, 8.281, 23.102], [5.592, 10.03, 22.817], [3.687, 8.288, 21.038], [5.462, 4.79, 19.325], [9.408, 6.426, 18.853], [0.67, 1.279, 24.629], [8.312, 6.532, 22.62], [9.506, 10.107, 19.039], [1.74, 4.786, 20.776], [2.141, 2.806, 17.528], [3.111, 4.782, 24.578], [8.075, 6.439, 20.464], [0.34, 6.525, 22.817], [1.529, 9.636, 19.363], [1.394, 6.811, 19.351], [0.083, 8.278, 16.91], [7.991, 9.716, 20.374], [3.742, 3.644, 18.76], [0.343, 3.029, 22.816], [3.061, 10.028, 22.619], [0.672, 1.384, 17.387], [9.727, 4.777, 23.103], [4.892, 9.721, 19.193], [4.262, 4.756, 20.994], [0.414, 0.976, 19.498], [1.584, 9.314, 12.886], [8.362, 1.282, 24.578], [1.814, 10.027, 24.204], [0.032, 8.244, 18.853], [1.855, 1.163, 20.927], [6.256, 0.611, 17.255], [9.728, 1.28, 23.103], [5.919, 1.279, 24.632], [7.063, 6.53, 24.205], [8.045, 2.933, 20.439], [3.112, 8.279, 24.577], [2.965, 6.455, 20.524], [3.111, 1.281, 24.572], [9.432, 8.195, 20.866], [8.359, 4.78, 24.575], [4.477, 4.78, 23.103], [9.467, 4.825, 20.984], [8.362, 8.28, 24.578], [8.311, 10.031, 22.621], [0.257, 4.858, 19.302], [5.591, 3.03, 22.818], [3.062, 6.53, 22.62], [5.92, 8.282, 24.629], [6.425, 3.06, 18.789], [0.338, 10.028, 22.817], [5.207, 2.663, 15.811], [4.479, 1.279, 23.101], [7.065, 10.03, 24.208], [5.591, 6.531, 22.815], [6.951, 0.597, 14.442], [5.782, 8.057, 18.616], [3.314, 1.18, 18.403], [8.253, 7.061, 16.418], [9.196, 5.653, 13.04], [1.611, 10.024, 15.74], [1.067, 5.044, 14.721], [6.915, 10.422, 11.776], [2.607, 2.866, 15.561], [4.84, 7.274, 14.364], [9.197, 3.335, 18.902], [7.037, 1.022, 20.161], [5.606, 7.878, 16.793], [7.524, 8.8, 18.456], [4.191, 2.847, 13.518], [6.922, 4.694, 20.745], [8.502, 2.298, 16.746], [5.544, 0.765, 15.545], [6.8, 6.225, 18.699]]}, "structure_after_r2SCAN": {"cell_angstrom": [10.5, 10.5, 30.0], "elements": "Si O Si O Si O Si Si O O O Si O Si O O O Si O O O O Si O Si O O O O Si O O O O O O Si Si Si Si Si O O O O O Si O O O O O O O O O Si O O O Si Si O O O Si O Si O O Si Si O O Hf Hf O O Hf O Hf O O O O Hf Hf O Hf O Hf O O Hf O O O O O Hf O Hf O O O O Hf O O O O Hf O O Hf O O Hf Hf O O Hf O Hf Hf O Hf O O O Hf O O O Hf O O O O O O Hf Hf O O Ta O Ba O Ba Ba Ba O Ba O O O O O O Ba Ta O", "tags": "0101000011111101111111011001100100101110100001111000001000010100110100101212211221211221122211122111212111112212111122111222121212212212221212221111111111111111111", "positions_angstrom": [[3.743, 9.258, 7.465], [6.268, 2.234, 11.196], [0.996, 9.025, 6.623], [3.559, 1.979, 10.93], [5.669, 6.847, 7.631], [3.729, 0.395, 7.678], [1.188, 6.043, 6.304], [9.689, 3.949, 6.073], [4.431, 9.449, 14.467], [1.951, 6.626, 13.148], [6.877, 4.296, 12.722], [8.689, 0.631, 9.329], [1.423, 7.672, 10.628], [1.358, 3.755, 10.695], [6.398, 7.084, 9.056], [7.575, 7.425, 13.81], [4.143, 4.766, 15.022], [8.332, 4.063, 13.435], [0.214, 4.785, 10.227], [8.538, 9.647, 9.805], [8.256, 3.829, 15.02], [2.057, 3.734, 12.214], [3.985, 4.706, 6.425], [9.327, 2.889, 12.842], [3.032, 2.378, 12.393], [5.349, 4.508, 5.5], [6.988, 3.467, 7.333], [0.613, 2.328, 10.804], [2.274, 1.042, 12.876], [10.188, 5.199, 8.738], [9.614, 4.097, 7.7], [10.334, 0.494, 12.417], [8.946, 6.193, 9.023], [3.477, 3.138, 6.664], [4.83, 4.353, 10.869], [4.702, 2.614, 8.746], [4.123, 3.2, 14.861], [8.592, 6.94, 12.684], [4.0, 3.245, 10.014], [4.295, 1.884, 7.361], [6.362, 3.781, 11.221], [2.595, 9.152, 6.316], [4.532, 5.652, 7.676], [8.241, 4.316, 5.367], [0.747, 9.041, 8.234], [2.552, 3.9, 9.619], [1.12, 7.64, 12.258], [7.739, 6.978, 11.292], [10.006, 7.708, 12.469], [8.18, 1.117, 6.329], [0.695, 7.567, 5.957], [9.844, 1.242, 8.338], [0.072, 10.287, 6.135], [0.232, 5.026, 5.486], [1.666, 10.199, 10.504], [2.716, 5.594, 5.9], [6.854, 4.629, 6.182], [5.634, 1.477, 6.549], [7.288, 1.22, 8.74], [8.692, 1.562, 10.687], [9.772, 1.103, 6.687], [9.847, 1.873, 11.702], [5.046, 8.304, 7.128], [3.22, 8.6, 8.858], [7.245, 4.682, 10.173], [7.573, 6.24, 9.854], [6.85, 6.189, 6.692], [1.725, 8.856, 9.544], [0.929, 5.877, 7.915], [10.278, 2.436, 5.889], [1.349, -0.027, 12.081], [7.044, 1.832, 7.244], [1.24, 1.882, 18.838], [2.906, 1.926, 22.216], [5.187, 0.4, 18.4], [1.657, 5.418, 23.803], [5.76, 3.673, 24.226], [0.729, 3.442, 16.982], [2.988, 9.04, 20.088], [0.51, 3.669, 24.229], [1.657, 1.921, 23.803], [4.138, 0.32, 20.341], [8.155, 1.92, 22.217], [6.657, 7.074, 20.334], [9.306, 0.206, 20.573], [9.569, 7.168, 22.698], [6.907, 1.921, 23.803], [4.2, 5.478, 18.646], [2.699, 1.957, 20.193], [0.513, 7.169, 24.223], [4.319, 7.173, 22.698], [5.434, 8.922, 22.413], [3.614, 7.186, 20.611], [5.41, 3.757, 18.924], [9.299, 5.383, 18.477], [0.512, 0.171, 24.226], [8.154, 5.424, 22.216], [9.439, 9.011, 18.567], [1.602, 3.702, 20.377], [2.144, 1.824, 16.976], [2.953, 3.674, 24.175], [7.944, 5.435, 20.062], [0.183, 5.417, 22.413], [1.515, 8.646, 18.778], [1.306, 5.727, 18.964], [0.162, 7.075, 16.534], [7.914, 8.729, 19.961], [3.783, 2.321, 18.416], [0.185, 1.921, 22.412], [2.904, 8.92, 22.215], [0.755, 0.364, 16.846], [9.57, 3.669, 22.7], [4.546, 8.807, 18.715], [4.129, 3.657, 20.577], [0.164, 0.081, 18.981], [1.586, 9.1, 12.883], [8.204, 0.174, 24.174], [1.656, 8.919, 23.8], [0.01, 7.193, 18.448], [1.632, 0.104, 20.414], [6.337, -0.169, 16.797], [9.57, 0.171, 22.699], [5.762, 0.171, 24.228], [6.906, 5.422, 23.802], [7.916, 1.824, 20.024], [2.954, 7.171, 24.173], [2.855, 5.348, 20.129], [2.954, 0.173, 24.168], [9.338, 7.134, 20.464], [8.201, 3.672, 24.171], [4.319, 3.672, 22.699], [9.305, 3.662, 20.52], [8.205, 7.172, 24.175], [8.154, 8.922, 22.217], [0.153, 3.794, 18.895], [5.433, 1.921, 22.414], [2.904, 5.421, 22.216], [5.762, 7.174, 24.226], [6.428, 2.062, 18.452], [0.181, 8.92, 22.413], [5.168, 2.222, 15.641], [4.322, 0.171, 22.697], [6.908, 8.921, 23.804], [5.433, 5.423, 22.412], [6.886, 0.515, 14.131], [5.518, 7.102, 18.308], [3.674, 0.312, 16.881], [8.04, 6.364, 16.122], [9.177, 5.446, 13.12], [2.111, 8.873, 15.726], [1.117, 4.863, 14.835], [6.7, 10.375, 11.538], [2.613, 2.658, 15.234], [4.87, 6.8, 13.808], [9.268, 1.856, 18.556], [6.838, -0.032, 19.761], [5.278, 7.082, 16.525], [7.22, 7.937, 18.127], [4.289, 2.723, 13.304], [6.804, 3.675, 20.36], [8.698, 1.512, 16.021], [5.437, 0.29, 15.221], [6.648, 5.289, 18.348]]}, "run_times": ["melt and quench of 2 cells with the learned potential PET-MAD, 64 runs (163 atoms): 2,052 to 5,131 s each on 4 vCPUs (AMD EPYC, Intel Xeon).", "r²SCAN relaxation, 128 runs (163 atoms): 124 to 1,197 s each on 16 vCPUs (AMD EPYC, Intel Xeon).", "HSE06 single point, 4 runs (163 atoms): 412 to 1,347 s each on 16 vCPUs (AMD EPYC, Intel Xeon)."]}